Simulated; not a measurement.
{"formula": "La3Au2Zn2Si4", "space_group": "Immm", "property": "Bader charges", "method": {"name": "r²SCAN, with Bader's analysis of the density", "program": "our DFT code", "known_error": "In our tests on over 100 crystals, our DFT code's and VASP's mean charges of an element differed by 0.01 e in the median, and by about 0.3 e at most, in perchlorates, where our DFT code's match a calculation with all the electrons."}, "notes": ["Sites are numbered by element in the order of the structure's list, and are given only where an element's atoms differ by 0.05 e or more.", "A Bader charge is not an oxidation state: in a salt it's usually smaller, and in an alloy it also counts how the atoms share the space.", "Our own script averages the atoms' charges, and gives any maximum of the density on a bond between two like atoms of a non-metal or metalloid to those atoms.", "Electrons between the atoms, as in an electride, count as an atom's unless the density has a maximum there.", "The values leave out spin–orbit coupling."], "values": {"mean_charges_e": {"La": 1.58, "Au": -1.43, "Zn": -0.01, "Si": -0.47}, "charges_of_unlike_sites_e": {"Si1": -0.35, "Si2": -0.58}, "mean_basin_volumes_Å3": {"La": 22.0, "Au": 26.9, "Zn": 15.7, "Si": 20.4}}, "structure": {"cell": {"a": 4.306, "b": 4.311, "c": 25.045}, "sites": [["La", "2a", 0, 0, 0], ["La", "4j", 0.5, 0, 0.3513], ["Au", "4j", 0.5, 0, 0.096], ["Zn", "4i", 0, 0, 0.2498], ["Si", "4i", 0, 0, 0.4522], ["Si", "4j", 0.5, 0, 0.1948]], "relaxed_in": "r²SCAN", "starting_structure": "a calculated one from the Open Quantum Materials Database"}, "ground_state": {"method": "r²SCAN", "program": "our DFT code", "energy_above_hull_meV_per_atom": 3, "magnetic_order": "none"}, "run_times": {"this_property": ["Our DFT code, r²SCAN single point with Bader charges (11 atoms, 400 k-points): 32 s on 4 vCPUs (AMD EPYC)."]}}